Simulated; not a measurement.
{"formula": "Ti3SnO", "space_group": "Pm-3m", "property": "electric field gradients and quadrupole couplings", "method": {"name": "r²SCAN", "program": "dft", "known_error": "In our tests on 74 crystals, none a known magnet or with a U, 83 quadrupole couplings lay typically 10% from the measured ones, but small ones can be far off, and in four salts with nearly degenerate d orbitals Fe's Mössbauer splittings were mostly 1.6 to 3 times too large."}, "notes": ["The gradients are for atoms at rest. Vzz is the tensor's principal value of largest size. A coupling is the size of eQVzz/h, for the isotope's tabulated quadrupole moment Q (Stone, IAEA, INDC(NDS)-0833, 2021).", "Spin–orbit coupling is left out, which can move the gradients at and beside Sn. In our tests it moved some heavy elements' by next to nothing, and Bi's in Bi₂Se₃ by over half.", "The gradients are those of the magnetic state, whose order, uneven filling of the orbitals or slight distortion can give a site a gradient or an asymmetry that the structure's symmetry forbids. Where it makes a site's atoms differ, the largest is given. An NQR line leaves out the hyperfine field of that order, which would split it.", "The remaining notes are on the crystal's structure and ground state.", "r²SCAN can give a metal moments that are too large, or that the real one lacks, and can choose the wrong order."], "caution": "The crystal's structure or ground state is in some doubt; see the notes after the results.", "structure": {"cell": {"a": 4.207}, "sites": [["Ti", "3c", 0, 0.5, 0.5], ["Sn", "1a", 0, 0, 0], ["O", "1b", 0.5, 0.5, 0.5]], "relaxed_in": "r²SCAN", "starting_structure": "a calculated one from the Open Quantum Materials Database"}, "values": {"sites": {"Ti": {"Vzz_1e21_V_per_m2": -2.79, "asymmetry": 0.0, "Vzz_axis": "along ⟨100⟩ (towards a neighbouring O)", "isotope": "49Ti", "quadrupole_coupling_size_MHz": 16.7, "highest_NQR_line_MHz": 3.57}, "Sn": {"Vzz_1e21_V_per_m2": 0.0}, "O": {"Vzz_1e21_V_per_m2": 0.0}}}, "ground_state": {"method": "r²SCAN", "program": "dft", "energy_above_hull_meV_per_atom": 92, "magnetic_order": "ferromagnetic"}, "notes_on_the_results": {"notes": ["Among the atoms of Ti, Vzz lies along 3 different directions.", "The remaining notes are on the crystal's structure and ground state.", "Another structure of this formula, one from OQMD in space group Cmcm, lies 33 meV per atom below the crystal."]}, "run_times": {"this_property": ["r²SCAN single point with electric field gradients, 2 runs (5 atoms, spin-polarised): 23 s (2,916 k-points) and 39 s (5,324 k-points) on 4 vCPUs (AMD EPYC)."]}}